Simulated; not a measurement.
{"formula": "Sr2AgZn3Ge4", "space_group": "P-4m2", "property": "plasma frequency and Fermi velocity", "method": {"name": "r²SCAN", "program": "The DFT code and BoltzTraP2 26.3.1", "known_error": "In our tests on 28 metals, its plasma frequencies missed the measured ones by 13% in the median and were mostly too high, most of all in the magnets Fe and FeSn, at 1.7 and 2.6 times the measured."}, "notes": ["BoltzTraP2 interpolated the bands from 12028 irreducible k-points. The sums over the Fermi surface are at 300 K, without spin–orbit coupling. The plasma frequency is Drude's, unscreened. All electrons are taken to have one mean free path λ, which isn't calculated. Correlations that make electrons heavier are left out."], "structure": {"cell": {"a": 4.38, "c": 10.727}, "sites": [["Sr", "2g", 0, 0.5, 0.2505], ["Ag", "1a", 0, 0, 0], ["Zn", "1b", 0.5, 0.5, 0], ["Zn", "2g", 0, 0.5, 0.6322], ["Ge", "1c", 0.5, 0.5, 0.5], ["Ge", "1d", 0, 0, 0.5], ["Ge", "2g", 0, 0.5, 0.8632]], "relaxed_in": "r²SCAN", "starting_structure": "a calculated one from the Alexandria database"}, "values": {"plasma_frequency_eV": 4.09, "rms_fermi_velocity_1e5_m_per_s": 6.69, "resistivity_times_mean_free_path_1e-16_ohm_m2": 21.7, "lowest_plasma_frequency_eV": 3.08, "highest_plasma_frequency_eV": 4.51, "resistivity_times_mean_free_path_along_best_axis_1e-16_ohm_m2": 18.7, "resistivity_times_mean_free_path_along_worst_axis_1e-16_ohm_m2": 32.0}, "ground_state": {"method": "r²SCAN", "program": "dft", "energy_above_hull_meV_per_atom": 26, "magnetic_order": "none"}, "notes_on_the_results": {"notes": ["The plasma frequency is 4.51 eV in the ab plane and 3.08 along c, with a root mean square of 4.09. On their own k-mesh, these sums have 0.29 states per eV and atom at the Fermi level.", "The resistivity times λ is 18.7 × 10⁻¹⁶ Ω m² in the ab plane and 32.0 along c, with a harmonic mean of 21.7."]}, "run_times": {"this_property": ["r²SCAN single point with band energies (10 atoms, 256 k-points, bands at 50 k-points): 23 s on 4 vCPUs (AMD EPYC).", "r²SCAN single point with band energies, 19 runs (10 atoms, 256 k-points): from 18 s (bands at 252 k-points) to 87 s (bands at 2,004 k-points) on 16 vCPUs, summing to 16 min.", "BoltzTraP2, band interpolation and Boltzmann transport, 5 runs (10 atoms, 6 bands): from 5 s (50 irreducible k-points) to 27 s (1,650 irreducible k-points) on 4 vCPUs (AMD EPYC), summing to 61 s.", "BoltzTraP2, band interpolation and Boltzmann transport, 2 runs (10 atoms, 6 bands): 2.5 min (4,356 irreducible k-points) and 13 min (12,028 irreducible k-points) on 32 vCPUs.", "Together these used 13 vCPU-hours."]}}